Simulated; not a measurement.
{"formula": "MnInPuCl6", "space_group": "P-31c", "property": "orbital make-up of the electronic states", "method": {"name": "r²SCAN+U (U = 1.7 eV on Mn and 1 eV on Pu), with Löwdin's projections of the states", "program": "dft", "known_error": "We haven't tested it with a U on an f shell, and without a U another choice of orbitals often changes a share by 10 to 60% of itself, and typically moves a centre by 0.1 eV, or by 0.3 for an early metal's d and 0.7 for a metal's p."}, "notes": ["The DFT code projects the states on free atoms' orbitals, made orthogonal by Löwdin's method, and our own script averages over energy, so counts and shares are approximate.", "A shell's centre is the mean energy of the middle 80% of its filled states, over all its element's atoms, and its marks are the means around their 10% and 90% points. Its count includes its share of the bonds, so a formally empty shell has one too.", "Energies are from the valence-band top, and states are counted down to −12 eV, or −17 for In 5s, In 5p, Pu 6d and Cl 3p. A shell may have gaps between its marks, so its centre is a mean and needn't be a level. Weight in a distant band can pull a mark far out, and the centre too.", "The U lowers the filled states of the shell that it acts on and raises the empty ones, so these figures depend on its size.", "In reality the 5f states of Pu are much changed by spin–orbit coupling and by correlation, which are left out, so their figures are only a rough guide.", "The shares of the highest filled and the lowest empty state are means over any states that are degenerate with them. Those within 0.3 eV can differ, since a flatter band nearby can outweigh that state.", "The rest of the states lies in shells that aren't named, such as most elements' outer s, or in no orbital, as between the atoms. Most metals' empty p shells aren't projected on, so their neighbours' counts and shares take in part of that weight.", "The d shell of Pu is wide enough to take in part of the neighbours' states, so its weight in the filled states can be too high.", "These states are calculated without spin–orbit coupling, which would split In 5p.", "The remaining notes are on the crystal's structure and ground state.", "In our tests on five chlorides and bromides, the gap in r²SCAN with a U was up to 1.5 eV too narrow.", "With spin–orbit coupling a gap in r²SCAN+U is usually too narrow, so it needn't be nearer the real one than the gap without.", "r²SCAN+U can choose the wrong magnetic order, or give one to a crystal that really has none."], "caution": "The crystal's structure or ground state is in some doubt; see the notes after the results.", "structure": {"cell": {"a": 6.906, "c": 13.63}, "sites": [["Mn", "2c", "1/3", "2/3", 0.25], ["In", "2b", 0, 0, 0], ["Pu", "2d", "2/3", "1/3", 0.25], ["Cl", "12i", 0.0201, 0.3778, 0.1412]], "relaxed_in": "r²SCAN+U (U = 1.7 eV on Mn and 1 eV on Pu)", "starting_structure": "a calculated one from the Alexandria database"}, "values": {"filled_shells": {"Mn 3d": {"electrons_per_atom": 5.2, "centre_eV": -3.37, "lower_mark_eV": -4.5, "upper_mark_eV": -1.3}, "In 5s": {"electrons_per_atom": 2.0, "centre_eV": -1.91, "lower_mark_eV": -4.6, "upper_mark_eV": -0.3}, "In 5p": {"electrons_per_atom": 0.6, "centre_eV": null, "lower_mark_eV": null, "upper_mark_eV": -2.1}, "Pu 6d": {"electrons_per_atom": 1.7, "centre_eV": null, "lower_mark_eV": null, "upper_mark_eV": -2.2}, "Pu 5f": {"electrons_per_atom": 5.2, "centre_eV": -0.55, "lower_mark_eV": -2.2, "upper_mark_eV": 0.0}, "Cl 3p": {"electrons_per_atom": 5.5, "centre_eV": -2.84, "lower_mark_eV": -4.2, "upper_mark_eV": -1.7}}, "shares_within_0.3_eV_of_the_valence_band_top_percent": {"Pu 5f": 81, "Cl 3p": 11, "In 5s": 6, "Mn 3d": 1, "the rest": 1}, "shares_within_0.3_eV_of_the_conduction_band_bottom_percent": {"Pu 5f": 92, "Cl 3p": 6, "Mn 3d": 1, "the rest": 1}, "shares_of_the_highest_filled_state_percent": {"Pu 5f": 92, "Cl 3p": 4, "In 5s": 3, "the rest": 1}, "shares_of_the_lowest_empty_state_percent": {"Pu 5f": 92, "Cl 3p": 4, "Mn 3d": 1, "Pu 6d": 1, "the rest": 1}}, "ground_state": {"method": "r²SCAN+U", "program": "dft", "energy_above_hull_meV_per_atom": 34, "magnetic_order": "antiferromagnetic"}, "notes_on_the_results": {"notes": ["Part of In 5p lies far down, among the s bands, which pull its lower mark down to −14.9 eV, and can pull its centre too, which comes out at −5.19 eV, so neither is given as a value.", "Part of Pu 6d lies far down, among the s bands, which pull its lower mark down to −15.0 eV, and can pull its centre too, which comes out at −6.00 eV, so neither is given as a value.", "The remaining notes are on the crystal's structure and ground state.", "The ground state's moments on plutonium are the spins alone, without the orbital moments that spin–orbit coupling brings. The real moments on plutonium, and their order, may be quite different, or they may vanish.", "An order of the f orbitals strains the crystal by up to 0.2% and shifts atoms by up to 0.02 Å, which is averaged out in the structure that is given.", "The electrons with a U may settle in several states, and this is the lowest that a search found in this cell."]}, "run_times": {"this_property": ["r²SCAN+U single point with density of states (18 atoms, 75 k-points, 400-point k-mesh for the density of states, spin-polarised): 8.0 min on 16 vCPUs (Intel Xeon)."]}}